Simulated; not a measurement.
{"formula": "AgAlSe2", "space_group": "I-42d", "property": "relaxed structure and ground state", "method": {"name": "BLYP", "program": "dft", "in_general": "The crystal is relaxed with density functional theory in a plane-wave PAW code, using BLYP, a GGA functional, with spin. DFT starts from a learned potential's guess (PET-MAD or PET-OMat) where that lies near the starting structure, and from the starting structure too where the guess goes far. A few collinear magnetic orders are tried wherever a moment survives, and the relaxation keeps the starting symmetry unless such an order lowers it. All this is at 0 K, for perfectly ordered crystals, without zero-point energy, spin–orbit coupling, a Hubbard U or long-range dispersion forces."}, "values": {"volume_Å3_per_atom": 26.69, "density_g_per_cm3": 4.55, "formation_energy_eV_per_atom": -0.755, "band_gap_eV": 1.0, "least_direct_gap_eV": 1.0, "magnetic_order": "none"}, "structure": {"cell": {"a": 6.148, "c": 11.3}, "sites": [["Ag", "4a", 0, 0, 0], ["Al", "4b", 0, 0, 0.5], ["Se", "8d", 0.2907, 0.25, 0.125]], "relaxed_in": "BLYP", "starting_structure": "a measured one from the Crystallography Open Database", "before_relaxation": {"space_group": "I-42d", "cell": {"a": 5.956, "c": 10.75}, "sites": [["Ag", "4a", 0, 0, 0], ["Al", "4b", 0, 0, 0.5], ["Se", "8d", 0.27, 0.25, 0.125]]}}, "measured": ["Measured at an unlisted temperature: a = 5.956 Å and c = 10.750 Å (Hahn et al., Zeitschrift für anorganische und allgemeine Chemie, 1953; COD 1509160). The relaxed volume is 12.0% larger. In the measured cell, the relaxed fractional coordinates put every atom within 0.13 Å of its measured place."], "notes_on_the_results": {"notes": ["Relaxed AgAlSe₂: space group I-42d, 8 atoms in the primitive cell, 26.69 Å³ per atom, 4.55 g/cm³", "Neighbours: Ag has 4 Se at 2.75 Å [AgSe₄ tetrahedron, angles 105 to 118°]. Al has 4 Se at 2.45 Å [AlSe₄ tetrahedron]. Se has 2 Al at 2.45 Å (117° apart) and 2 Ag at 2.75 Å.", "Formation energy: −0.755 eV per atom, from fcc Ag (space group Fm-3m), fcc Al (space group Fm-3m) and trigonal Se (space group P3_121).", "Magnetism: no moments survive from a start with parallel spins.", "Band gap (BLYP): 1.00 eV, direct, at Γ."]}, "run_times": {"this_calculation": ["BLYP single point, 3 runs (8 atoms): from 7 s (75 k-points, spin-polarised) to 14 s (6×6×6 k-mesh) on 4 vCPUs, summing to 28 s.", "BLYP relaxation, 2 runs (8 atoms): 7 s (75 k-points, 5 steps) and 7 s (5×5×5 k-mesh, 2 steps) on 4 vCPUs (AMD EPYC).", "BLYP single point with band energies, 2 runs (8 atoms, 5×5×5 k-mesh): 5 s (bands at 3 k-points) and 11 s (bands at 70 k-points) on 4 vCPUs (AMD EPYC).", "Together these used 3.9 vCPU-minutes."]}}